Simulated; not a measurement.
{"material": "amorphous P₀.₇Lu₀.₃O₂.₂ on GaN", "family": "amorphous insulators on GaN and silicon carbide", "design": {"channel": "GaN", "host": "P", "guest": "Lu", "share": 0.3, "nitrogen": 0}, "what": "one periodic stack of amorphous P₀.₇Lu₀.₃O₂.₂ and GaN(0001), with two interfaces", "formula": "Ga120Lu11H18N120O88P25", "method": "Quenched from the melt with the learned potential PET-MAD, and partly relaxed in r²SCAN with the channel's inner planes held. The barriers use this stack's line-up, HSE06 edges for the channel, and dielectric-dependent PBE0 edges for the vibrating glass. The channel is two mirrored halves, whose backs are capped with hydrogen and face each other across a gap.", "check_against_measurements": {"summary": "Barriers for holes were compared with 18 photoemission values from three groups, mostly of simple oxides on GaN. A change of insulator within one group's values was 0.63 eV off, against 1.03 eV for predicting no change, but among the metal oxides alone it was hardly better than predicting no change. Barriers for electrons failed the same check (1.6 eV off, no better than no change), and oxynitrides, the interface's own dipole and the other properties are unchecked.", "properties": {"barrier for holes": {"bar": "missed, with an error in a change of 0.63 eV, where 0.5 was allowed and predicting no change gives 1.03", "least_change_taken_as_resolved": "0.65 eV"}}, "failed": {"barrier for electrons": "an error in a change of 1.63 eV, against a bar of 0.50 and 1.60 for predicting no change"}}, "known_limit": "Against 12 measured cases on GaN and SiC, ten of this method's conduction edges were within about 0.8 eV, as often high as low. MgO's was about 3 eV too low, and that of an oxide of Al and Ti 1.5 eV too high. So a change in the barrier for electrons between insulators was no better than predicting none.", "caveats": ["By our own rule, a cell is partly crystallised if its cations' strongest Bragg peak is over half a perfect crystal's. Glassy ones have 0.15 to 0.4 of it, and some lie between.", "The hybrid's gaps of these glasses can miss those of real films by about 2 eV either way. Silica's is 9.9 eV against a measured 8.9 (Afanas'ev and Stesmans, 2000), and MgO's barriers on GaN are 2.3 eV for holes and 0.1 for electrons, against a measured 1.2 and 2.8 (Supardan and colleagues, 2019)."], "quench_ps": 13.8, "partly_crystallised": false, "strongest_bragg_peak_of_the_cations": 0.295, "barriers_ev": {"electrons": 3.79, "holes": 2.222}, "r2scan_gap_at_one_k_point_ev": 2.3, "largest_force_left_ev_angstrom": 0.266, "structure_from_learned_potential": {"lattice_angstrom": [[9.567, 5.524, 0.0], [-9.567, 5.524, 0.0], [0.0, 0.0, 47.593]], "sites_fractional": [["Ga", 0.0082, 0.503, 0.591], ["Ga", 0.1602, 0.8266, 0.589], ["Ga", 0.0051, 0.0047, 0.5889], ["Ga", 0.1656, 0.3323, 0.589], ["Ga", 0.3297, 0.6703, 0.5901], ["Ga", 0.3339, 0.1678, 0.5872], ["Ga", 0.4971, 0.5008, 0.5877], ["Ga", 0.6643, 0.8337, 0.5873], ["Ga", 0.5065, 0.0039, 0.5895], ["Ga", 0.6705, 0.3334, 0.5898], ["Ga", 0.8305, 0.6743, 0.5925], ["Ga", 0.8347, 0.1692, 0.5866], ["N", 0.1667, 0.6673, 0.5743], ["N", 0.3326, 0.9968, 0.5777], ["N", 0.168, 0.1694, 0.5742], ["N", 0.3292, 0.5022, 0.5763], ["N", 0.4979, 0.8341, 0.5759], ["N", 0.5041, 0.3357, 0.5764], ["N", 0.6656, 0.666, 0.5755], ["N", 0.8356, 0.0005, 0.5761], ["N", 0.6677, 0.1694, 0.5739], ["N", 0.8376, 0.5072, 0.5795], ["N", 0.997, 0.8342, 0.5768], ["N", 0.0023, 0.3352, 0.5754], ["Ga", 0.1667, 0.6663, 0.5345], ["Ga", 0.3332, 0.9986, 0.5354], ["Ga", 0.1663, 0.1672, 0.5341], ["Ga", 0.332, 0.5006, 0.535], ["Ga", 0.4989, 0.8331, 0.5349], ["Ga", 0.5013, 0.3338, 0.5349], ["Ga", 0.6673, 0.6665, 0.5347], ["Ga", 0.8342, 0.0002, 0.5347], ["Ga", 0.6664, 0.167, 0.534], ["Ga", 0.8348, 0.5017, 0.5364], ["Ga", 0.9992, 0.8329, 0.5354], ["Ga", 0.0009, 0.3345, 0.5347], ["N", 0.0, 0.5, 0.5215], ["N", 0.1667, 0.8333, 0.5215], ["N", 0.0, 0.0, 0.5215], ["N", 0.1667, 0.3333, 0.5215], ["N", 0.3333, 0.6667, 0.5215], ["N", 0.3333, 0.1667, 0.5215], ["N", 0.5, 0.5, 0.5215], ["N", 0.6667, 0.8333, 0.5215], ["N", 0.5, 0.0, 0.5215], ["N", 0.6667, 0.3333, 0.5215], ["N", 0.8333, 0.6667, 0.5215], ["N", 0.8333, 0.1667, 0.5215], ["Ga", 0.0, 0.5, 0.4804], ["Ga", 0.1667, 0.8333, 0.4804], ["Ga", 0.0, 0.0, 0.4804], ["Ga", 0.1667, 0.3333, 0.4804], ["Ga", 0.3333, 0.6667, 0.4804], ["Ga", 0.3333, 0.1667, 0.4804], ["Ga", 0.5, 0.5, 0.4804], ["Ga", 0.6667, 0.8333, 0.4804], ["Ga", 0.5, 0.0, 0.4804], ["Ga", 0.6667, 0.3333, 0.4804], ["Ga", 0.8333, 0.6667, 0.4804], ["Ga", 0.8333, 0.1667, 0.4804], ["N", 0.1667, 0.6667, 0.4669], ["N", 0.3333, 1.0, 0.4669], ["N", 0.1667, 0.1667, 0.4669], ["N", 0.3333, 0.5, 0.4669], ["N", 0.5, 0.8333, 0.4669], ["N", 0.5, 0.3333, 0.4669], ["N", 0.6667, 0.6667, 0.4669], ["N", 0.8333, 1.0, 0.4669], ["N", 0.6667, 0.1667, 0.4669], ["N", 0.8333, 0.5, 0.4669], ["N", 0.0, 0.8333, 0.4669], ["N", 1.0, 0.3333, 0.4669], ["Ga", 0.1667, 0.6667, 0.4258], ["Ga", 0.3333, 1.0, 0.4258], ["Ga", 0.1667, 0.1667, 0.4258], ["Ga", 0.3333, 0.5, 0.4258], ["Ga", 0.5, 0.8333, 0.4258], ["Ga", 0.5, 0.3333, 0.4258], ["Ga", 0.6667, 0.6667, 0.4258], ["Ga", 0.8333, 1.0, 0.4258], ["Ga", 0.6667, 0.1667, 0.4258], ["Ga", 0.8333, 0.5, 0.4258], ["Ga", 0.0, 0.8333, 0.4258], ["Ga", 1.0, 0.3333, 0.4258], ["N", 0.0, 0.5, 0.4124], ["N", 0.1667, 0.8333, 0.4124], ["N", 0.0, 0.0, 0.4124], ["N", 0.1667, 0.3333, 0.4124], ["N", 0.3333, 0.6667, 0.4124], ["N", 0.3333, 0.1667, 0.4124], ["N", 0.5, 0.5, 0.4124], ["N", 0.6667, 0.8333, 0.4124], ["N", 0.5, 0.0, 0.4124], ["N", 0.6667, 0.3333, 0.4124], ["N", 0.8333, 0.6667, 0.4124], ["N", 0.8333, 0.1667, 0.4124], ["Ga", 0.0, 0.5, 0.3713], ["Ga", 0.1667, 0.8333, 0.3713], ["Ga", 0.0, 0.0, 0.3713], ["Ga", 0.1667, 0.3333, 0.3713], ["Ga", 0.3333, 0.6667, 0.3713], ["Ga", 0.3333, 0.1667, 0.3713], ["Ga", 0.5, 0.5, 0.3713], ["Ga", 0.6667, 0.8333, 0.3713], ["Ga", 0.5, 0.0, 0.3713], ["Ga", 0.6667, 0.3333, 0.3713], ["Ga", 0.8333, 0.6667, 0.3713], ["Ga", 0.8333, 0.1667, 0.3713], ["N", 0.1667, 0.6667, 0.3578], ["N", 0.3333, 1.0, 0.3578], ["N", 0.1667, 0.1667, 0.3578], ["N", 0.3333, 0.5, 0.3578], ["N", 0.5, 0.8333, 0.3578], ["N", 0.5, 0.3333, 0.3578], ["N", 0.6667, 0.6667, 0.3578], ["N", 0.8333, 1.0, 0.3578], ["N", 0.6667, 0.1667, 0.3578], ["N", 0.8333, 0.5, 0.3578], ["N", 0.0, 0.8333, 0.3578], ["N", 1.0, 0.3333, 0.3578], ["H", 0.3333, 1.0, 0.3364], ["H", 0.1667, 0.1667, 0.3364], ["H", 0.3333, 0.5, 0.3364], ["H", 0.5, 0.8333, 0.3364], ["H", 0.6667, 0.6667, 0.3364], ["H", 0.6667, 0.1667, 0.3364], ["H", 0.8333, 0.5, 0.3364], ["H", 0.0, 0.8333, 0.3364], ["H", 1.0, 0.3333, 0.3364], ["Ga", 0.0032, 0.4932, 0.9985], ["Ga", 0.1726, 0.8346, 1.0], ["Ga", 0.0007, 0.0006, 0.0016], ["Ga", 0.1687, 0.3477, 0.9997], ["Ga", 0.3203, 0.6483, 0.9975], ["Ga", 0.3339, 0.1721, 0.9988], ["Ga", 0.4977, 0.5006, 0.9991], ["Ga", 0.6642, 0.8302, 0.0024], ["Ga", 0.499, 0.998, 0.0014], ["Ga", 0.6656, 0.337, 0.0028], ["Ga", 0.8315, 0.6637, 0.002], ["Ga", 0.8378, 0.1646, 0.0002], ["N", 0.164, 0.6662, 0.0122], ["N", 0.3324, 0.0036, 0.0131], ["N", 0.1655, 0.1726, 0.0114], ["N", 0.3391, 0.501, 0.0159], ["N", 0.4957, 0.8282, 0.013], ["N", 0.4975, 0.3334, 0.0138], ["N", 0.6663, 0.6646, 0.0143], ["N", 0.8332, 0.9977, 0.0145], ["N", 0.6686, 0.1666, 0.0121], ["N", 0.8372, 0.5015, 0.0143], ["N", 0.0045, 0.8327, 0.013], ["N", 0.9955, 0.3296, 0.0148], ["Ga", 0.1666, 0.666, 0.0539], ["Ga", 0.3329, 0.0007, 0.0545], ["Ga", 0.1672, 0.1689, 0.0538], ["Ga", 0.3345, 0.5008, 0.0553], ["Ga", 0.4985, 0.8312, 0.0541], ["Ga", 0.499, 0.334, 0.0546], ["Ga", 0.6656, 0.6654, 0.0549], ["Ga", 0.8333, 0.0, 0.0552], ["Ga", 0.6676, 0.1666, 0.0544], ["Ga", 0.835, 0.5007, 0.0548], ["Ga", 0.0009, 0.8328, 0.0547], ["Ga", 0.9999, 0.3334, 0.0549], ["N", 0.0, 0.5, 0.068], ["N", 0.1667, 0.8333, 0.068], ["N", 0.0, 0.0, 0.068], ["N", 0.1667, 0.3333, 0.068], ["N", 0.3333, 0.6667, 0.068], ["N", 0.3333, 0.1667, 0.068], ["N", 0.5, 0.5, 0.068], ["N", 0.6667, 0.8333, 0.068], ["N", 0.5, 0.0, 0.068], ["N", 0.6667, 0.3333, 0.068], ["N", 0.8333, 0.6667, 0.068], ["N", 0.8333, 0.1667, 0.068], ["Ga", 0.0, 0.5, 0.1091], ["Ga", 0.1667, 0.8333, 0.1091], ["Ga", 0.0, 0.0, 0.1091], ["Ga", 0.1667, 0.3333, 0.1091], ["Ga", 0.3333, 0.6667, 0.1091], ["Ga", 0.3333, 0.1667, 0.1091], ["Ga", 0.5, 0.5, 0.1091], ["Ga", 0.6667, 0.8333, 0.1091], ["Ga", 0.5, 0.0, 0.1091], ["Ga", 0.6667, 0.3333, 0.1091], ["Ga", 0.8333, 0.6667, 0.1091], ["Ga", 0.8333, 0.1667, 0.1091], ["N", 0.1667, 0.6667, 0.1226], ["N", 0.3333, 1.0, 0.1226], ["N", 0.1667, 0.1667, 0.1226], ["N", 0.3333, 0.5, 0.1226], ["N", 0.5, 0.8333, 0.1226], ["N", 0.5, 0.3333, 0.1226], ["N", 0.6667, 0.6667, 0.1226], ["N", 0.8333, 1.0, 0.1226], ["N", 0.6667, 0.1667, 0.1226], ["N", 0.8333, 0.5, 0.1226], ["N", 0.0, 0.8333, 0.1226], ["N", 1.0, 0.3333, 0.1226], ["Ga", 0.1667, 0.6667, 0.1637], ["Ga", 0.3333, 1.0, 0.1637], ["Ga", 0.1667, 0.1667, 0.1637], ["Ga", 0.3333, 0.5, 0.1637], ["Ga", 0.5, 0.8333, 0.1637], ["Ga", 0.5, 0.3333, 0.1637], ["Ga", 0.6667, 0.6667, 0.1637], ["Ga", 0.8333, 1.0, 0.1637], ["Ga", 0.6667, 0.1667, 0.1637], ["Ga", 0.8333, 0.5, 0.1637], ["Ga", 0.0, 0.8333, 0.1637], ["Ga", 1.0, 0.3333, 0.1637], ["N", 0.0, 0.5, 0.1772], ["N", 0.1667, 0.8333, 0.1772], ["N", 0.0, 0.0, 0.1772], ["N", 0.1667, 0.3333, 0.1772], ["N", 0.3333, 0.6667, 0.1772], ["N", 0.3333, 0.1667, 0.1772], ["N", 0.5, 0.5, 0.1772], ["N", 0.6667, 0.8333, 0.1772], ["N", 0.5, 0.0, 0.1772], ["N", 0.6667, 0.3333, 0.1772], ["N", 0.8333, 0.6667, 0.1772], ["N", 0.8333, 0.1667, 0.1772], ["Ga", 0.0, 0.5, 0.2183], ["Ga", 0.1667, 0.8333, 0.2183], ["Ga", 0.0, 0.0, 0.2183], ["Ga", 0.1667, 0.3333, 0.2183], ["Ga", 0.3333, 0.6667, 0.2183], ["Ga", 0.3333, 0.1667, 0.2183], ["Ga", 0.5, 0.5, 0.2183], ["Ga", 0.6667, 0.8333, 0.2183], ["Ga", 0.5, 0.0, 0.2183], ["Ga", 0.6667, 0.3333, 0.2183], ["Ga", 0.8333, 0.6667, 0.2183], ["Ga", 0.8333, 0.1667, 0.2183], ["N", 0.1667, 0.6667, 0.2317], ["N", 0.3333, 1.0, 0.2317], ["N", 0.1667, 0.1667, 0.2317], ["N", 0.3333, 0.5, 0.2317], ["N", 0.5, 0.8333, 0.2317], ["N", 0.5, 0.3333, 0.2317], ["N", 0.6667, 0.6667, 0.2317], ["N", 0.8333, 1.0, 0.2317], ["N", 0.6667, 0.1667, 0.2317], ["N", 0.8333, 0.5, 0.2317], ["N", 0.0, 0.8333, 0.2317], ["N", 1.0, 0.3333, 0.2317], ["H", 0.3333, 1.0, 0.2532], ["H", 0.1667, 0.1667, 0.2532], ["H", 0.3333, 0.5, 0.2532], ["H", 0.5, 0.8333, 0.2532], ["H", 0.6667, 0.6667, 0.2532], ["H", 0.6667, 0.1667, 0.2532], ["H", 0.8333, 0.5, 0.2532], ["H", 0.0, 0.8333, 0.2532], ["H", 1.0, 0.3333, 0.2532], ["P", 0.9582, 0.2554, 0.7152], ["O", 0.6357, 0.5939, 0.7351], ["O", 0.3286, 0.1651, 0.9604], ["O", 0.3346, 0.1218, 0.8252], ["P", 0.4652, 0.5163, 0.6568], ["O", 0.495, 0.347, 0.8469], ["O", 0.4465, 0.1052, 0.6692], ["O", 0.8961, 0.1621, 0.963], ["O", 0.3608, 0.7241, 0.9596], ["O", 0.461, 0.1279, 0.8726], ["O", 0.9742, 0.9798, 0.8581], ["Lu", 0.1113, 0.4051, 0.6631], ["O", 0.3816, 0.5546, 0.8572], ["O", 0.2431, 0.8407, 0.8048], ["P", 0.3075, 0.2202, 0.9315], ["O", 0.7512, 0.0362, 0.92], ["Lu", 0.9915, 0.6047, 0.7107], ["O", 0.8032, 0.8929, 0.6675], ["P", 0.179, 0.1597, 0.6388], ["O", 0.4474, 0.3187, 0.9175], ["O", 0.0817, 0.5098, 0.6265], ["O", 0.058, 0.8277, 0.7121], ["O", 0.7473, 0.8064, 0.7677], ["Lu", 0.3977, 0.2339, 0.6949], ["O", 0.5802, 0.3561, 0.7214], ["Lu", 0.0816, 0.8862, 0.9245], ["O", 0.1902, 0.7343, 0.7346], ["O", 0.4857, 0.6722, 0.7594], ["O", 0.729, 0.2311, 0.8781], ["O", 0.2235, 0.2945, 0.9355], ["P", 0.2075, 0.2958, 0.7478], ["O", 0.2687, 0.8563, 0.6597], ["Lu", 0.3111, 0.358, 0.8353], ["O", 0.7347, 0.6103, 0.7977], ["O", 0.4773, 0.5134, 0.9618], ["P", 0.1917, 0.87, 0.7284], ["O", 0.9562, 0.285, 0.9156], ["O", 0.1558, 0.2866, 0.6288], ["O", 0.5691, 0.9724, 0.8665], ["P", 0.3591, 0.5653, 0.7781], ["O", 0.1228, 0.615, 0.6709], ["O", 0.6514, 0.8271, 0.6256], ["O", 0.0487, 0.2414, 0.7404], ["P", 0.8424, 0.1752, 0.9339], ["O", 0.9053, 0.5253, 0.8626], ["O", 0.8856, 0.7361, 0.849], ["P", 0.3336, 0.7797, 0.8121], ["O", 0.9792, 0.9455, 0.9628], ["O", 0.7998, 0.8532, 0.818], ["O", 0.0507, 0.0271, 0.6273], ["P", 0.1816, 0.6949, 0.6426], ["O", 0.136, 0.4417, 0.8409], ["Lu", 0.314, 0.5174, 0.9352], ["O", 0.2152, 0.8422, 0.9554], ["O", 0.2232, 0.0853, 0.9139], ["P", 0.8295, 0.8311, 0.9522], ["O", 0.833, 0.1924, 0.6249], ["P", 0.0381, 0.1426, 0.8492], ["O", 0.8477, 0.8358, 0.9209], ["P", 0.6344, 0.7256, 0.7448], ["O", 0.7174, 0.8229, 0.8675], ["O", 0.4684, 0.5154, 0.6249], ["O", 0.4931, 0.9098, 0.6855], ["O", 0.9711, 0.8399, 0.7872], ["P", 0.7896, 0.3936, 0.9468], ["O", 0.2236, 0.9725, 0.7522], ["P", 0.2493, 0.5644, 0.8581], ["O", 0.2508, 0.4555, 0.7571], ["O", 0.8232, 0.521, 0.7429], ["O", 0.8006, 0.7148, 0.6307], ["O", 0.1016, 0.1517, 0.82], ["P", 0.6009, 0.1192, 0.8645], ["O", 0.2878, 0.3079, 0.7218], ["P", 0.4636, 0.1995, 0.8431], ["O", 0.5977, 0.662, 0.6654], ["O", 0.7387, 0.233, 0.9422], ["O", 0.2835, 0.64, 0.79], ["O", 0.7099, 0.8483, 0.9634], ["O", 0.3178, 0.7163, 0.628], ["O", 0.4777, 0.9866, 0.9628], ["O", 0.7817, 0.5636, 0.6952], ["O", 0.4859, 0.8577, 0.8105], ["Lu", 0.6142, 0.5238, 0.9251], ["O", 0.3331, 0.5097, 0.6679], ["Lu", 0.9565, 0.3657, 0.8739], ["O", 0.7332, 0.5897, 0.886], ["O", 0.5688, 0.0402, 0.6265], ["Lu", 0.1784, 0.0027, 0.793], ["O", 0.3144, 0.1814, 0.625], ["O", 0.0015, 0.7349, 0.8936], ["O", 0.7928, 0.4638, 0.9202], ["P", 0.7233, 0.7779, 0.6466], ["O", 0.5112, 0.6435, 0.9141], ["P", 0.8343, 0.8439, 0.8495], ["O", 0.5886, 0.175, 0.833], ["O", 0.6812, 0.3036, 0.6282], ["Lu", 0.715, 0.9989, 0.6917], ["P", 0.3899, 0.9566, 0.6787], ["O", 0.0955, 0.744, 0.6248], ["O", 0.6497, 0.8258, 0.7227], ["P", 0.3646, 0.8568, 0.9475], ["P", 0.8162, 0.7598, 0.7929], ["O", 0.8099, 0.1603, 0.7244], ["O", 0.7163, 0.1714, 0.669], ["O", 0.669, 0.3854, 0.9649], ["O", 0.9834, 0.203, 0.6872], ["O", 0.1612, 0.2306, 0.8685], ["O", 0.2, 0.1675, 0.67], ["O", 0.1841, 0.4784, 0.973], ["O", 0.2757, 0.7042, 0.8425], ["O", 0.1911, 0.5525, 0.8878], ["O", 0.2172, 0.2136, 0.7715], ["O", 0.0131, 0.4118, 0.71], ["P", 0.8769, 0.6333, 0.8753], ["P", 0.7077, 0.4996, 0.7228], ["O", 0.396, 0.8617, 0.9167], ["O", 0.402, 0.4946, 0.799], ["O", 0.9296, 0.4621, 0.9621], ["O", 0.9209, 0.1746, 0.8514], ["P", 0.6955, 0.1771, 0.638], ["Lu", 0.5945, 0.8491, 0.8999], ["O", 0.811, 0.6869, 0.9622], ["O", 0.4907, 0.4062, 0.669], ["O", 0.3228, 0.9705, 0.7082]]}, "structure_after_r2scan": {"lattice_angstrom": [[9.567, 5.524, 0.0], [-9.567, 5.524, 0.0], [0.0, 0.0, 47.593]], "sites_fractional": [["Ga", 0.0052, 0.4978, 0.5905], ["Ga", 0.1603, 0.83, 0.5889], ["Ga", 0.0051, 0.0069, 0.5895], ["Ga", 0.1565, 0.3398, 0.5926], ["Ga", 0.3252, 0.6708, 0.5912], ["Ga", 0.3309, 0.1698, 0.5878], ["Ga", 0.4938, 0.5007, 0.588], ["Ga", 0.6621, 0.8329, 0.5874], ["Ga", 0.5037, 0.0048, 0.5897], ["Ga", 0.6695, 0.3339, 0.5897], ["Ga", 0.8284, 0.6749, 0.5921], ["Ga", 0.831, 0.1658, 0.5856], ["N", 0.1638, 0.6684, 0.5749], ["N", 0.3313, 0.9992, 0.5774], ["N", 0.1664, 0.1752, 0.5754], ["N", 0.3259, 0.5034, 0.5774], ["N", 0.4953, 0.8343, 0.5764], ["N", 0.5025, 0.3362, 0.5767], ["N", 0.6627, 0.6652, 0.5755], ["N", 0.8338, 0.9977, 0.5759], ["N", 0.6646, 0.1686, 0.5738], ["N", 0.8368, 0.5079, 0.5794], ["N", 0.9965, 0.8354, 0.5769], ["N", 0.9958, 0.3302, 0.574], ["Ga", 0.1665, 0.6663, 0.5348], ["Ga", 0.3333, 0.9993, 0.5355], ["Ga", 0.1661, 0.1686, 0.535], ["Ga", 0.3306, 0.5, 0.5358], ["Ga", 0.4985, 0.8332, 0.5352], ["Ga", 0.501, 0.3338, 0.5351], ["Ga", 0.6669, 0.6663, 0.5348], ["Ga", 0.8342, 0.9998, 0.5348], ["Ga", 0.6661, 0.1669, 0.534], ["Ga", 0.8348, 0.5018, 0.5365], ["Ga", 0.9991, 0.8333, 0.5354], ["Ga", 0.0009, 0.3335, 0.5343], ["N", 0.0, 0.5, 0.5215], ["N", 0.1667, 0.8333, 0.5215], ["N", 0.0, 0.0, 0.5215], ["N", 0.1667, 0.3333, 0.5215], ["N", 0.3333, 0.6667, 0.5215], ["N", 0.3333, 0.1667, 0.5215], ["N", 0.5, 0.5, 0.5215], ["N", 0.6667, 0.8333, 0.5215], ["N", 0.5, 0.0, 0.5215], ["N", 0.6667, 0.3333, 0.5215], ["N", 0.8333, 0.6667, 0.5215], ["N", 0.8333, 0.1667, 0.5215], ["Ga", 0.0, 0.5, 0.4804], ["Ga", 0.1667, 0.8333, 0.4804], ["Ga", 0.0, 0.0, 0.4804], ["Ga", 0.1667, 0.3333, 0.4804], ["Ga", 0.3333, 0.6667, 0.4804], ["Ga", 0.3333, 0.1667, 0.4804], ["Ga", 0.5, 0.5, 0.4804], ["Ga", 0.6667, 0.8333, 0.4804], ["Ga", 0.5, 0.0, 0.4804], ["Ga", 0.6667, 0.3333, 0.4804], ["Ga", 0.8333, 0.6667, 0.4804], ["Ga", 0.8333, 0.1667, 0.4804], ["N", 0.1667, 0.6667, 0.4669], ["N", 0.3333, 1.0, 0.4669], ["N", 0.1667, 0.1667, 0.4669], ["N", 0.3333, 0.5, 0.4669], ["N", 0.5, 0.8333, 0.4669], ["N", 0.5, 0.3333, 0.4669], ["N", 0.6667, 0.6667, 0.4669], ["N", 0.8333, 1.0, 0.4669], ["N", 0.6667, 0.1667, 0.4669], ["N", 0.8333, 0.5, 0.4669], ["N", 0.0, 0.8333, 0.4669], ["N", 1.0, 0.3333, 0.4669], ["Ga", 0.1667, 0.6667, 0.4258], ["Ga", 0.3333, 1.0, 0.4258], ["Ga", 0.1667, 0.1667, 0.4258], ["Ga", 0.3333, 0.5, 0.4258], ["Ga", 0.5, 0.8333, 0.4258], ["Ga", 0.5, 0.3333, 0.4258], ["Ga", 0.6667, 0.6667, 0.4258], ["Ga", 0.8333, 1.0, 0.4258], ["Ga", 0.6667, 0.1667, 0.4258], ["Ga", 0.8333, 0.5, 0.4258], ["Ga", 0.0, 0.8333, 0.4258], ["Ga", 1.0, 0.3333, 0.4258], ["N", 0.0, 0.5, 0.4124], ["N", 0.1667, 0.8333, 0.4124], ["N", 0.0, 0.0, 0.4124], ["N", 0.1667, 0.3333, 0.4124], ["N", 0.3333, 0.6667, 0.4124], ["N", 0.3333, 0.1667, 0.4124], ["N", 0.5, 0.5, 0.4124], ["N", 0.6667, 0.8333, 0.4124], ["N", 0.5, 0.0, 0.4124], ["N", 0.6667, 0.3333, 0.4124], ["N", 0.8333, 0.6667, 0.4124], ["N", 0.8333, 0.1667, 0.4124], ["Ga", 0.0, 0.5, 0.3713], ["Ga", 0.1667, 0.8333, 0.3713], ["Ga", 0.0, 0.0, 0.3713], ["Ga", 0.1667, 0.3333, 0.3713], ["Ga", 0.3333, 0.6667, 0.3713], ["Ga", 0.3333, 0.1667, 0.3713], ["Ga", 0.5, 0.5, 0.3713], ["Ga", 0.6667, 0.8333, 0.3713], ["Ga", 0.5, 0.0, 0.3713], ["Ga", 0.6667, 0.3333, 0.3713], ["Ga", 0.8333, 0.6667, 0.3713], ["Ga", 0.8333, 0.1667, 0.3713], ["N", 0.1667, 0.6667, 0.3578], ["N", 0.3333, 1.0, 0.3578], ["N", 0.1667, 0.1667, 0.3578], ["N", 0.3333, 0.5, 0.3578], ["N", 0.5, 0.8333, 0.3578], ["N", 0.5, 0.3333, 0.3578], ["N", 0.6667, 0.6667, 0.3578], ["N", 0.8333, 1.0, 0.3578], ["N", 0.6667, 0.1667, 0.3578], ["N", 0.8333, 0.5, 0.3578], ["N", 0.0, 0.8333, 0.3578], ["N", 1.0, 0.3333, 0.3578], ["H", 0.3333, 1.0, 0.3364], ["H", 0.1667, 0.1667, 0.3364], ["H", 0.3333, 0.5, 0.3364], ["H", 0.5, 0.8333, 0.3364], ["H", 0.6667, 0.6667, 0.3364], ["H", 0.6667, 0.1667, 0.3364], ["H", 0.8333, 0.5, 0.3364], ["H", 0.0, 0.8333, 0.3364], ["H", 1.0, 0.3333, 0.3364], ["Ga", 0.0005, 0.4899, 0.9986], ["Ga", 0.1714, 0.8328, 0.9998], ["Ga", 0.0008, 0.9993, 0.0011], ["Ga", 0.1681, 0.3454, 0.9996], ["Ga", 0.3182, 0.6448, 0.9972], ["Ga", 0.3339, 0.1698, 0.9987], ["Ga", 0.4974, 0.4992, 0.9989], ["Ga", 0.6641, 0.8285, 0.0019], ["Ga", 0.4981, 0.9959, 0.0009], ["Ga", 0.6648, 0.3348, 0.0028], ["Ga", 0.8315, 0.663, 0.0022], ["Ga", 0.8369, 0.1627, 0.9994], ["N", 0.1627, 0.6636, 0.0121], ["N", 0.3323, 0.0015, 0.0131], ["N", 0.1657, 0.1709, 0.0113], ["N", 0.3389, 0.4995, 0.0158], ["N", 0.4956, 0.8267, 0.0127], ["N", 0.4971, 0.332, 0.0138], ["N", 0.6659, 0.6633, 0.0143], ["N", 0.8335, 0.9968, 0.0141], ["N", 0.6679, 0.1645, 0.0119], ["N", 0.8362, 0.5002, 0.0143], ["N", 0.0044, 0.8321, 0.0132], ["N", 0.9946, 0.3266, 0.0146], ["Ga", 0.1664, 0.6658, 0.0538], ["Ga", 0.3329, 0.0005, 0.0544], ["Ga", 0.1672, 0.1688, 0.0537], ["Ga", 0.3346, 0.5007, 0.0551], ["Ga", 0.4986, 0.8312, 0.0539], ["Ga", 0.4987, 0.3339, 0.0545], ["Ga", 0.6654, 0.6653, 0.0548], ["Ga", 0.8333, 0.0, 0.0548], ["Ga", 0.6675, 0.1661, 0.0541], ["Ga", 0.8348, 0.5006, 0.0548], ["Ga", 0.001, 0.8329, 0.0546], ["Ga", 0.9995, 0.3328, 0.0547], ["N", 0.0, 0.5, 0.068], ["N", 0.1667, 0.8333, 0.068], ["N", 0.0, 0.0, 0.068], ["N", 0.1667, 0.3333, 0.068], ["N", 0.3333, 0.6667, 0.068], ["N", 0.3333, 0.1667, 0.068], ["N", 0.5, 0.5, 0.068], ["N", 0.6667, 0.8333, 0.068], ["N", 0.5, 0.0, 0.068], ["N", 0.6667, 0.3333, 0.068], ["N", 0.8333, 0.6667, 0.068], ["N", 0.8333, 0.1667, 0.068], ["Ga", 0.0, 0.5, 0.1091], ["Ga", 0.1667, 0.8333, 0.1091], ["Ga", 0.0, 0.0, 0.1091], ["Ga", 0.1667, 0.3333, 0.1091], ["Ga", 0.3333, 0.6667, 0.1091], ["Ga", 0.3333, 0.1667, 0.1091], ["Ga", 0.5, 0.5, 0.1091], ["Ga", 0.6667, 0.8333, 0.1091], ["Ga", 0.5, 0.0, 0.1091], ["Ga", 0.6667, 0.3333, 0.1091], ["Ga", 0.8333, 0.6667, 0.1091], ["Ga", 0.8333, 0.1667, 0.1091], ["N", 0.1667, 0.6667, 0.1226], ["N", 0.3333, 1.0, 0.1226], ["N", 0.1667, 0.1667, 0.1226], ["N", 0.3333, 0.5, 0.1226], ["N", 0.5, 0.8333, 0.1226], ["N", 0.5, 0.3333, 0.1226], ["N", 0.6667, 0.6667, 0.1226], ["N", 0.8333, 1.0, 0.1226], ["N", 0.6667, 0.1667, 0.1226], ["N", 0.8333, 0.5, 0.1226], ["N", 0.0, 0.8333, 0.1226], ["N", 1.0, 0.3333, 0.1226], ["Ga", 0.1667, 0.6667, 0.1637], ["Ga", 0.3333, 1.0, 0.1637], ["Ga", 0.1667, 0.1667, 0.1637], ["Ga", 0.3333, 0.5, 0.1637], ["Ga", 0.5, 0.8333, 0.1637], ["Ga", 0.5, 0.3333, 0.1637], ["Ga", 0.6667, 0.6667, 0.1637], ["Ga", 0.8333, 1.0, 0.1637], ["Ga", 0.6667, 0.1667, 0.1637], ["Ga", 0.8333, 0.5, 0.1637], ["Ga", 0.0, 0.8333, 0.1637], ["Ga", 1.0, 0.3333, 0.1637], ["N", 0.0, 0.5, 0.1772], ["N", 0.1667, 0.8333, 0.1772], ["N", 0.0, 0.0, 0.1772], ["N", 0.1667, 0.3333, 0.1772], ["N", 0.3333, 0.6667, 0.1772], ["N", 0.3333, 0.1667, 0.1772], ["N", 0.5, 0.5, 0.1772], ["N", 0.6667, 0.8333, 0.1772], ["N", 0.5, 0.0, 0.1772], ["N", 0.6667, 0.3333, 0.1772], ["N", 0.8333, 0.6667, 0.1772], ["N", 0.8333, 0.1667, 0.1772], ["Ga", 0.0, 0.5, 0.2183], ["Ga", 0.1667, 0.8333, 0.2183], ["Ga", 0.0, 0.0, 0.2183], ["Ga", 0.1667, 0.3333, 0.2183], ["Ga", 0.3333, 0.6667, 0.2183], ["Ga", 0.3333, 0.1667, 0.2183], ["Ga", 0.5, 0.5, 0.2183], ["Ga", 0.6667, 0.8333, 0.2183], ["Ga", 0.5, 0.0, 0.2183], ["Ga", 0.6667, 0.3333, 0.2183], ["Ga", 0.8333, 0.6667, 0.2183], ["Ga", 0.8333, 0.1667, 0.2183], ["N", 0.1667, 0.6667, 0.2317], ["N", 0.3333, 1.0, 0.2317], ["N", 0.1667, 0.1667, 0.2317], ["N", 0.3333, 0.5, 0.2317], ["N", 0.5, 0.8333, 0.2317], ["N", 0.5, 0.3333, 0.2317], ["N", 0.6667, 0.6667, 0.2317], ["N", 0.8333, 1.0, 0.2317], ["N", 0.6667, 0.1667, 0.2317], ["N", 0.8333, 0.5, 0.2317], ["N", 0.0, 0.8333, 0.2317], ["N", 1.0, 0.3333, 0.2317], ["H", 0.3333, 1.0, 0.2532], ["H", 0.1667, 0.1667, 0.2532], ["H", 0.3333, 0.5, 0.2532], ["H", 0.5, 0.8333, 0.2532], ["H", 0.6667, 0.6667, 0.2532], ["H", 0.6667, 0.1667, 0.2532], ["H", 0.8333, 0.5, 0.2532], ["H", 0.0, 0.8333, 0.2532], ["H", 1.0, 0.3333, 0.2532], ["P", 0.9644, 0.2781, 0.7161], ["O", 0.6262, 0.6015, 0.7347], ["O", 0.329, 0.1586, 0.9604], ["O", 0.3316, 0.1323, 0.8219], ["P", 0.4682, 0.5216, 0.6575], ["O", 0.5039, 0.36, 0.8388], ["O", 0.4687, 0.1275, 0.6752], ["O", 0.8816, 0.1529, 0.9615], ["O", 0.3576, 0.72, 0.9593], ["O", 0.4626, 0.1481, 0.8695], ["O", 0.959, 0.9648, 0.8594], ["Lu", 0.1179, 0.4182, 0.6614], ["O", 0.3763, 0.5274, 0.8532], ["O", 0.2508, 0.8445, 0.8102], ["P", 0.3084, 0.2136, 0.9315], ["O", 0.7342, 0.0218, 0.9192], ["Lu", 0.9846, 0.618, 0.7092], ["O", 0.8095, 0.8981, 0.6665], ["P", 0.1811, 0.1518, 0.6402], ["O", 0.4489, 0.3138, 0.918], ["O", 0.0875, 0.4713, 0.6214], ["O", 0.0648, 0.8465, 0.7092], ["O", 0.7546, 0.8053, 0.7682], ["Lu", 0.3914, 0.2414, 0.6987], ["O", 0.5789, 0.3645, 0.724], ["Lu", 0.0794, 0.8782, 0.9235], ["O", 0.1761, 0.7419, 0.7359], ["O", 0.4987, 0.7126, 0.7573], ["O", 0.7271, 0.2275, 0.8744], ["O", 0.2234, 0.2869, 0.9356], ["P", 0.2119, 0.3316, 0.7505], ["O", 0.2927, 0.8849, 0.6636], ["Lu", 0.3072, 0.3477, 0.8242], ["O", 0.7075, 0.5896, 0.7971], ["O", 0.4775, 0.5119, 0.9615], ["P", 0.1843, 0.8801, 0.7293], ["O", 0.9456, 0.264, 0.9127], ["O", 0.1624, 0.2816, 0.6316], ["O", 0.5481, 0.972, 0.8665], ["P", 0.3761, 0.5999, 0.776], ["O", 0.1285, 0.6321, 0.6681], ["O", 0.6494, 0.8261, 0.6257], ["O", 0.0539, 0.279, 0.7431], ["P", 0.83, 0.1632, 0.9319], ["O", 0.9055, 0.5149, 0.8622], ["O", 0.8786, 0.7225, 0.8487], ["P", 0.3432, 0.7821, 0.815], ["O", 0.9804, 0.9447, 0.9624], ["O", 0.79, 0.8353, 0.8182], ["O", 0.0517, 0.0227, 0.6277], ["P", 0.2124, 0.7446, 0.6461], ["O", 0.1334, 0.4337, 0.8363], ["Lu", 0.3107, 0.5097, 0.9348], ["O", 0.2098, 0.8366, 0.9562], ["O", 0.2251, 0.0799, 0.9137], ["P", 0.8313, 0.8273, 0.9521], ["O", 0.8246, 0.1751, 0.6239], ["P", 0.028, 0.1171, 0.8439], ["O", 0.8479, 0.8283, 0.9208], ["P", 0.6453, 0.7428, 0.7445], ["O", 0.7039, 0.8054, 0.8675], ["O", 0.4748, 0.5124, 0.6258], ["O", 0.5078, 0.9252, 0.6907], ["O", 0.957, 0.7994, 0.7891], ["P", 0.7852, 0.3864, 0.9466], ["O", 0.2023, 0.9768, 0.7535], ["P", 0.2487, 0.5427, 0.8555], ["O", 0.2721, 0.498, 0.753], ["O", 0.8243, 0.5414, 0.7429], ["O", 0.8021, 0.717, 0.6304], ["O", 0.0614, 0.0859, 0.8145], ["P", 0.5922, 0.1211, 0.8621], ["O", 0.2797, 0.3073, 0.7259], ["P", 0.466, 0.2102, 0.8387], ["O", 0.6037, 0.6654, 0.6657], ["O", 0.7311, 0.2283, 0.9385], ["O", 0.2912, 0.6615, 0.7893], ["O", 0.7105, 0.8419, 0.9632], ["O", 0.3231, 0.731, 0.6293], ["O", 0.4736, 0.9813, 0.9623], ["O", 0.7717, 0.5682, 0.6952], ["O", 0.495, 0.8624, 0.8128], ["Lu", 0.6127, 0.5223, 0.9241], ["O", 0.3397, 0.5257, 0.6673], ["Lu", 0.9562, 0.3498, 0.8703], ["O", 0.7278, 0.5744, 0.8849], ["O", 0.5596, 0.0445, 0.6273], ["Lu", 0.1601, 0.9668, 0.797], ["O", 0.3155, 0.1717, 0.626], ["O", 0.9965, 0.7245, 0.893], ["O", 0.7962, 0.4709, 0.9217], ["P", 0.7259, 0.7806, 0.6464], ["O", 0.5042, 0.6377, 0.9129], ["P", 0.8227, 0.8273, 0.8499], ["O", 0.5815, 0.1695, 0.8297], ["O", 0.6927, 0.3085, 0.6278], ["Lu", 0.7368, 0.0153, 0.6918], ["P", 0.412, 0.9805, 0.6847], ["O", 0.1175, 0.771, 0.6267], ["O", 0.6812, 0.8486, 0.7224], ["P", 0.3585, 0.8513, 0.9475], ["P", 0.8028, 0.738, 0.7937], ["O", 0.8165, 0.1776, 0.7246], ["O", 0.7229, 0.1754, 0.6684], ["O", 0.6642, 0.3748, 0.9649], ["O", 0.9998, 0.2234, 0.6895], ["O", 0.1643, 0.2141, 0.8586], ["O", 0.1994, 0.1509, 0.6714], ["O", 0.1839, 0.474, 0.9727], ["O", 0.2851, 0.6942, 0.8435], ["O", 0.1879, 0.5248, 0.8852], ["O", 0.2247, 0.2766, 0.7783], ["O", 0.0095, 0.4306, 0.709], ["P", 0.873, 0.6203, 0.8747], ["P", 0.7029, 0.5098, 0.7235], ["O", 0.3803, 0.8538, 0.9164], ["O", 0.4246, 0.5312, 0.7958], ["O", 0.9218, 0.4414, 0.9628], ["O", 0.92, 0.1621, 0.8465], ["P", 0.6966, 0.1763, 0.6374], ["Lu", 0.5774, 0.8411, 0.8977], ["O", 0.8165, 0.6854, 0.9626], ["O", 0.4829, 0.4089, 0.6717], ["O", 0.3311, 0.9824, 0.7127]]}, "definitions": "The barrier for holes is the channel's valence edge less the insulator's, and that for electrons is the insulator's conduction edge less the channel's. By our own rule, the glass's valence edge passes over one filled level for every 20 anions, which in oxides usually puts it 0.2 to 0.7 eV under the highest, and with nitrogen can put it further. Its conduction edge passes over up to as many empty levels that are spread over fewer than ten atoms.", "run_times": ["r²SCAN and HSE06 on the channel's crystal (4 atoms): 11 s on 16 vCPUs (Intel Xeon).", "melt, quench and vibrations of the glass with PET-MAD, 6 runs (109 atoms): 2,898 to 3,067 s each on 4 vCPUs (AMD EPYC).", "r²SCAN relaxation of the glass in the DFT code, 6 runs (109 atoms): 310 to 985 s each on 16 vCPUs (Intel Xeon).", "levels of the glass in the DFT code, once with HSE06 and twice with dielectric-dependent PBE0, 6 runs (109 atoms): 480 to 812 s each on 16 vCPUs (Intel Xeon).", "melt and quench of the insulator on the channel with PET-MAD, 10 runs (292 atoms): 722 to 2,071 s each on 16 vCPUs (AMD EPYC, Intel Xeon).", "r²SCAN relaxation of the stack in the DFT code, 10 runs (382 atoms): 522 to 1,397 s each on 16 vCPUs (Intel Xeon)."]}